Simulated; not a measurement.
{"formula": "EuCl2F", "space_group": "C2/c", "property": "band gap", "method": {"name": "HSE06, without phonons or spin–orbit coupling", "program": "dft", "known_error": "We have no test on trivalent europium, whose empty 4f level may set the gap, and in our tests on three chalcogenides of divalent europium, whose gaps start from 4f levels, HSE06 was 1 to 1.5 eV narrower than the measured gap."}, "notes": ["The least direct gap is taken within one spin.", "HSE06's band edges were sought on its k-mesh, at points where the ground state's bands lie at or near their edges, and where its own levels pointed to a narrower gap. So a place that symmetry doesn't fix is usually taken from those bands, and is only rough.", "HSE06 with spin–orbit coupling isn't set up here for magnets.", "Spin–orbit coupling, which is left out, splits a partly filled f shell, and may change this gap markedly.", "Coordinates of k are in the reciprocal axes of the conventional cell.", "The remaining notes are on the crystal's structure and ground state.", "r²SCAN puts Eu's filled 4f levels too high, which narrows the gap of a compound of divalent Eu or closes it, and its volume can be 5% too small. It also binds trivalent Eu too weakly, by about 0.6 eV for each Eu atom beyond its usual error, in our test against measurement.", "r²SCAN can choose the wrong magnetic order, or give one to a crystal that really has none."], "caution": "The crystal's structure or ground state is in some doubt; see the notes after the results.", "values": {"band_gap_eV": 1.93, "gap_type": "between opposite spins", "valence_top_at": "near k = (0.67, 0, 0)", "conduction_bottom_at": "Γ", "least_direct_gap_eV": 1.96, "least_direct_gap_at": "Γ", "band_gap_with_spin_orbit_eV": null}, "structure": {"cell": {"a": 9.138, "b": 5.915, "c": 6.905, "beta": 110.25}, "sites": [["Eu", "4e", 0, 0.2356, 0.25], ["Cl", "8f", 0.1901, 0.4798, 0.6015], ["F", "4a", 0, 0, 0]], "relaxed_in": "r²SCAN", "starting_structure": "a calculated one, made by putting other elements into a structure from the Materials Project or the Crystallography Open Database and relaxing it with the learned potential PET-OMat"}, "ground_state": {"method": "r²SCAN", "program": "dft", "energy_above_hull_meV_per_atom": 31, "band_gap_eV": 0.07, "magnetic_order": "ferromagnetic", "kind_of_order_is_decided_in_this_method": false}, "notes_on_the_results": {"notes": ["The valence top is in the minority spin, and the conduction bottom in the other.", "The remaining notes are on the crystal's structure and ground state.", "Its Eu has a moment of about 6 μB, which marks it as trivalent, or nearly so. The real trivalent ion has no moment in its ground state, since its orbital moment, which is left out here, cancels its spin. r²SCAN also puts its one empty majority-spin 4f level at or just above the Fermi level, which closes any real gap or makes it far too narrow.", "The magnetic order is undecided, since the lowest states are too close to rank with confidence."]}, "run_times": {"this_property": ["HSE06 single point with band energies (8 atoms, 45 k-points, bands at 11 k-points, spin-polarised): 35 s on 16 vCPUs (AMD EPYC)."]}}